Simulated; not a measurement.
{"formula": "W2O5", "space_group": "P2/m", "property": "magnetic moments under pressure", "method": {"name": "r²SCAN+U (U = 3 eV on W), from cells of slightly less and more volume with the shape and atoms relaxed, at 0 K", "program": "dft", "known_error": "In our tests of r²SCAN on three strongly magnetic metals, the net moment's fall with pressure was within 12% of the measured one in two of them, but three times too small in YFe₂, and in 29 crystals whose d ln m/d ln V was 1 or more, another meta-GGA found no magnetic order in half, and typically differed by a factor of two in the rest."}, "notes": ["The values leave out spin–orbit coupling.", "The remaining notes are on the crystal's structure and ground state.", "The magnetic orders were compared without spin–orbit coupling, which is strong on W, and can change which is lowest.", "r²SCAN+U can choose the wrong magnetic order, or give one to a crystal that really has none.", "A U can give moments to a compound with one d electron that really has none, as it does the metal SrVO₃, and VO₂, whose ions really pair.", "With a U, an order of the d orbitals can distort a crystal far more than it really does."], "caution": "The crystal's structure or ground state is in some doubt; see the notes after the results.", "structure": {"cell": {"a": 6.686, "b": 3.794, "c": 7.784, "beta": 107.44}, "sites": [["W", "2m", 0.1946, 0, 0.177], ["W", "2m", 0.2122, 0, 0.6771], ["O", "2m", 0.1314, 0, 0.4154], ["O", "2m", 0.1305, 0, 0.9009], ["O", "2m", 0.4929, 0, 0.7493], ["O", "2n", 0.1972, 0.5, 0.1762], ["O", "2n", 0.1998, 0.5, 0.6755]], "relaxed_in": "r²SCAN+U (U = 3 eV on W)", "starting_structure": "a calculated one from the Alexandria database"}, "values": {"log_moment_slope_with_log_volume": 0.8, "hydrostatic_bulk_modulus_GPa": 207}, "ground_state": {"method": "r²SCAN+U", "program": "dft", "energy_above_hull_meV_per_atom": 46, "magnetic_order": "antiferromagnetic"}, "notes_on_the_results": {"notes": ["With 2% less and more volume (steps of 0.02 in ln V), and the shape and atoms relaxed, in the same magnetic order, the pressure changes by +4.38 and −3.92 GPa, which is a bulk modulus of 207 GPa. Each 1% of volume changes a by 0.37%, b by 0.23% and c by 0.33%, and the angles too.", "The integral of the spin density's size, which is 0.34 μB per atom, changes by −1.75% when squeezed and by +1.46% when stretched, so d ln m/d ln V is 0.80.", "The remaining notes are on the crystal's structure and ground state.", "The crystal's relaxation began in space group Cmm2 with 7 atoms in the primitive cell, and didn't keep that symmetry.", "One compound that might be among its lowest competing phases, W₈O₂₁ (from the Materials Project, space group Pbam, with 116 atoms in its primitive cell), went uncalculated, so the energy above the hull may be too low.", "A U works against bonds between atoms of Mo or W, and favours moments in their place. In this crystal, atoms of Mo or W have moments, and their polyhedra share edges or faces. Not all such neighbours really bond. But if these do, their moments, their couplings and the gap may be false, and a form with shorter bonds may be more stable. An oxide may also seem much more stable than it is: of 36 with such moments, the U lowered the energy above the hull in 28, and by over 100 meV per atom in 11.", "The crystal comes out as a metal with its U, which suits insulators: a U favours moments, and an order of charges or orbitals that would open a gap can be missed."]}, "run_times": {"this_property": ["r²SCAN+U relaxation in a fixed cell, 7 runs (28 atoms, 252 k-points, spin-polarised): from 99 s (5 steps) to 6.5 min (7 steps) on 16 vCPUs, summing to 19 min."]}}